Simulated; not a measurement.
{"formula": "La2SnP", "space_group": "Cmcm", "property": "optical response and colour of a metal", "method": {"name": "r²SCAN+rVV10", "program": "dft", "known_error": "In our tests on 21 metals, its reflectance near 633 nm missed the measured one by 4 percentage points in the median, but by 19 to 28 in copper, TiN and AuAl₂, and in an earlier test by 38 in VN."}, "notes": ["The spectrum is that of independent particles, without local fields or spin–orbit coupling. The free electrons' damping isn't calculated, but taken as 0.1 eV. The transitions between bands are smeared by 0.1 eV, and their lifetimes, which would smooth peaks and dips, are left out.", "A reflectance is a flat surface's at normal incidence, and the colour is that of its mirror reflection in daylight. They and ε are means over polarisations. The film is free-standing and has that mean ε, and the sunlight is AM1.5G. The sphere is far smaller than the wavelength, and a value for a range is a mean over photon energy.", "r²SCAN+rVV10 misplaces the f levels of La, so the transitions from or to them are unreliable.", "The lowest plasmon is taken as the first energy at which ε₁ rises through zero with an ε₂ under 2, or under 5 if that zero is sharp. The strongest peak of energy loss can lie far higher. Over 8 eV ε₁ often grazes zero, so the plasmon can be many eV wide, and another zero could have counted. Its energy hasn't been tested against measurement."], "values": {"unscreened_plasma_energy_of_free_electrons_eV": 2.24, "least_unscreened_plasma_energy_over_polarisations_eV": 1.66, "polarisation_of_plasmon_and_onset": "along c", "lowest_plasmon_eV": 12.87, "interband_onset_eV": null, "reflectance_percent": {"450 nm": 36, "550 nm": 40, "633 nm": 38, "650 nm": 38}, "permittivity_at_633_nm": {"ε1": 8.2, "ε2": 11}, "interband_ε2": {"0.5 eV": 16, "0.75 eV": 14, "1 eV": 14, "1.25 eV": 14, "1.5 eV": 9.0, "2 eV": 10, "3 eV": 12, "5 eV": 6.9}, "colour_CIELAB": {"L*": 68, "a*": -2, "b*": 2, "C*": 3}, "sunlight_absorbed_by_an_opaque_piece_percent": 60, "daylight_through_a_10_nm_film_percent": 36, "width_of_hyperbolic_range_eV": 0.0, "absorption_of_a_small_sphere_in_water_um2_per_um3": {"400 to 700 nm": 12, "700 to 1350 nm": 6.5}, "mean_interband_ε2_from_800_to_2500_nm": 14}, "structure": {"cell": {"a": 4.523, "b": 24.31, "c": 4.348}, "sites": [["La", "4c", 0, 0.0716, 0.25], ["La", "4c", 0, 0.3095, 0.25], ["Sn", "4c", 0, 0.4584, 0.25], ["P", "4c", 0, 0.1898, 0.25]], "relaxed_in": "r²SCAN+rVV10", "starting_structure": "a calculated one from the Alexandria database"}, "ground_state": {"method": "r²SCAN+rVV10", "program": "dft", "energy_above_hull_meV_per_atom": 27, "magnetic_order": "none"}, "notes_on_the_results": {"notes": ["The free electrons' plasma energy is 2.24 eV (2.0 along a, 1.7 along b and 2.9 along c). The plasmon is given for light polarised along c, where the crystal conducts best. That polarisation's ε₁ first rises through zero at 0.63 eV, but with an ε₂ of 17 that is too damped to count as a plasmon. The lowest zero that is sharp, or has little loss, is the plasmon at 12.87 eV.", "Up to 8 eV, the mean ε₂ of the transitions between bands has a local peak of 13 at 3.6 eV. For light polarised along c, the ε₂ of the transitions between bands is already over 1 at 0.3 eV, the lowest energy that is looked at, so no onset is given. A clear window, in which it stays under 1 just above the plasmon, is looked for only where the plasmon lies under 5 eV.", "At 633 nm, by axis, ε is 5.8 + 8.1i along a, 13 + 9.5i along b and 6.1 + 14i along c. Depending on the polarisation, it reflects 32% along a, 38% along b and 43% along c, a contrast of 10 points by the unrounded values.", "Between 0.5 and 5 eV, a small sphere of it in water absorbs with its most prominent peak at 1.48 eV, where its cross-section for each volume is 9.4 μm² per μm³ and ε is 2.4 + 9.8i for the polarisation that absorbs most. By 5 eV that cross-section has risen further, to 60. The sphere's plasmon needs ε₁ near −3.5 and a small ε₂.", "From 4.88 eV to 6.04 eV, ε₁ is negative for one polarisation and positive for another, and that is the widest of several such stretches. But to count as hyperbolic it has to be larger in size than ε₂ in both, and no such range is 0.05 eV wide. Within that stretch it comes nearest at 5.72 eV, where ε is 1.3 + 8.3i along a, −0.26 + 7.7i along b and −0.79 + 7.0i along c."]}, "run_times": {"this_property": ["r²SCAN+rVV10 single point with independent-particle optics (8 atoms, 240 k-points, 155 bands, k·p interpolation between the k-points): 2.0 min on 4 vCPUs (AMD EPYC)."]}}